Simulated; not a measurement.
{"series": "Sc on B's site in different crystals", "what_changes": "the host, in order of its band gap", "about": "These values are gathered from the members' own records, and the series may have further members that aren't given here. A pair of members is compared in the methods that have both. The methods disagree on it if two put it in opposite orders, each by more than any stated margin, and it's otherwise too close to tell if one is within that margin. Signs are counted likewise. A percentage is null where the mean size is within the margin. Agreement between methods doesn't show that they're right.", "quantities": [{"quantity": "the donor level, at which it stops being positive, in eV below the conduction-band bottom", "methods_and_checks": ["Each member is one guest atom in a supercell at one k-point, corrected for the cell's size, and usually by a larger cell in r²SCAN, which in narrow gaps has four. With VASP its structures were searched for in PBEsol and relaxed in r²SCAN, with rVV10 where that is named. The hybrids HSE06 and DD-RSH-CAM, in our DFT code, start mainly from those and from each other's, and r²SCAN's levels are set against HSE06's band edges, so the three aren't independent. Spin–orbit coupling is left out. Where an element has several sites, members may be on different ones. A value that isn't settled is left out, and the members' own records have further doubts. On 104 measured levels r²SCAN was 14% of the gap off on average, which passed our mark. It missed on 3d metals on a site and in Ge. On 105 measured levels HSE06 was 13% of the gap off on average, which passed our mark. It missed on 3d metals on a site, on interstitials and in Ge. On 98 measured levels DD-RSH-CAM was 16% of the gap off on average, which passed our mark. It missed on 3d metals on a site, on interstitials, in Ge, on single acceptors, on interstitial hydrogen and on 3d metals. The tests of the method as it's run here weren't blind: the calculation, and our rules for which values count, were refined after results on those cases had been seen, though nothing was fitted to them. In earlier blind tests against measurement, all three passed our mark on hydrogen and missed it on single donors, and r²SCAN passed it on 3d metals and missed it on single acceptors. A level in the gap is never negative, so the tally of signs says nothing here."], "members": [{"member": "BAs (F-43m)", "note": "It has no larger supercell.", "r²SCAN": 1.62, "HSE06": 1.65, "DD-RSH-CAM": 1.55}, {"member": "BP (F-43m)", "note": "It has no larger supercell.", "r²SCAN": 1.36, "HSE06": 1.49, "DD-RSH-CAM": 1.39}, {"member": "Al7BN8 (Cm)", "note": "None is counted, though there may be one, in r²SCAN. It isn't settled in HSE06 and DD-RSH-CAM."}, {"member": "BN (P6_3/mmc)", "note": "It rests on a trapped carrier's orbital in r²SCAN+rVV10.", "r²SCAN+rVV10": 4.63, "HSE06": 5.15, "DD-RSH-CAM": 5.7}, {"member": "BN (F-43m)", "note": "It rests on a trapped carrier's orbital in r²SCAN. None was found in HSE06.", "r²SCAN": 5.62, "DD-RSH-CAM": 6.33}], "agreement": {"margin": 0.05, "all methods": {"on_each_member's_sign": {"agree": 4, "disagree": 0}, "on_each_pair's_order": {"agree": 5, "disagree": 0}}, "r²SCAN against DD-RSH-CAM": {"on_each_member's_sign": {"agree": 3, "disagree": 0}, "on_each_pair's_order": {"agree": 3, "disagree": 0}, "mean_difference": -0.223, "mean_absolute_difference_as_percent_of_the_mean_size": 8.7, "mean_absolute_difference_in_changes_between_members_as_percent_of_their_mean_size": 15.8}, "HSE06 against DD-RSH-CAM": {"on_each_member's_sign": {"agree": 3, "disagree": 0}, "on_each_pair's_order": {"agree": 3, "disagree": 0}, "mean_difference": -0.117, "mean_absolute_difference_as_percent_of_the_mean_size": 8.7, "mean_absolute_difference_in_changes_between_members_as_percent_of_their_mean_size": 15.1}}}, {"quantity": "formation energy from the elements at 0 K, with the Fermi level in mid-gap, in eV", "methods_and_checks": ["The guest comes from its element at 0 K, and any atom that it replaces returns to its own, so no compound limits their chemical potentials. The Fermi level is in the middle of HSE06's gap, and each method has its own lowest charge there. The elements have r²SCAN's structures and magnetic orders in each method, but for weak moments and moves worth under 0.05 eV, and any change that r²SCAN found in a larger supercell is added in each. Unless it's noted otherwise, the r²SCAN and rev-vdW-DF2 values are VASP's, shifted by our DFT code's difference from it on single points in r²SCAN. The HSE06 value comes from the same code and supercells as its levels, with no dispersion forces. The rev-vdW-DF2 value comes from single points in VASP on r²SCAN's structures and spins, at each charge within 0.5 eV of the lowest in r²SCAN. HSE06's and rev-vdW-DF2's formation energies haven't been checked against measurements."], "members": [{"member": "BAs (F-43m)", "note": "HSE06's value rests on elemental Sc, and a hybrid is poorly suited to a metal with partly filled d bands. It has no larger supercell.", "r²SCAN": 2.57, "HSE06": 2.65, "rev-vdW-DF2": 2.49}, {"member": "BP (F-43m)", "note": "HSE06's value rests on elemental Sc, and a hybrid is poorly suited to a metal with partly filled d bands. It has no larger supercell.", "r²SCAN": 3.9, "HSE06": 3.93, "rev-vdW-DF2": 3.72}, {"member": "Al7BN8 (Cm)", "note": "HSE06's value rests on elemental Sc, and a hybrid is poorly suited to a metal with partly filled d bands.", "r²SCAN": -3.16, "HSE06": -3.22, "rev-vdW-DF2": -2.7}, {"member": "BN (P6_3/mmc)", "note": "HSE06's value rests on elemental Sc, and a hybrid is poorly suited to a metal with partly filled d bands.", "r²SCAN+rVV10": 2.45, "HSE06": 2.64, "rev-vdW-DF2": 2.5}, {"member": "BN (F-43m)", "note": "HSE06's value rests on elemental Sc, and a hybrid is poorly suited to a metal with partly filled d bands. The shift of VASP's values is 0.29 eV downwards.", "r²SCAN": 5.85, "HSE06": 5.8, "rev-vdW-DF2": 5.84}], "agreement": {"margin": 0.1, "all methods": {"on_each_member's_sign": {"agree": 5, "disagree": 0}, "on_each_pair's_order": {"agree": 9, "disagree": 0, "too_close_to_tell": 1}}, "rev-vdW-DF2 against HSE06": {"on_each_member's_sign": {"agree": 5, "disagree": 0}, "on_each_pair's_order": {"agree": 9, "disagree": 0, "too_close_to_tell": 1}, "mean_difference": 0.01, "mean_absolute_difference_as_percent_of_the_mean_size": 5.9, "mean_absolute_difference_in_changes_between_members_as_percent_of_their_mean_size": 8.6}, "r²SCAN against HSE06": {"on_each_member's_sign": {"agree": 4, "disagree": 0}, "on_each_pair's_order": {"agree": 6, "disagree": 0}, "mean_difference": 0.0, "mean_absolute_difference_as_percent_of_the_mean_size": 1.4, "mean_absolute_difference_in_changes_between_members_as_percent_of_their_mean_size": 1.8}}}]}